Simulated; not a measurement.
{"formula": "MgMn4O8", "space_group": "R-3m", "property": "magnetic ground state among collinear orders", "method": {"name": "r²SCAN+U (U = 1.7 eV on Mn)", "program": "dft", "known_error": "On oxides and halides with a U in our tests, it told rightly whether a magnet has a net moment or is an antiferromagnet in 158 of 184, missed measured ordered moments by 0.3 μB on average, and gave an order to 10 of 11 that really have none. Its competing phases and elements may have used any of our builds. Put on one zero, their energies agreed within 0.13 meV per atom in nine of ten, but about one magnetic run in fifty ended in another state."}, "notes": ["The moments are spins alone, and a site's is that within a sphere whose radius is about 0.4 of its atom's shortest bond.", "A label such as Mn1 counts that element's sites, in the structure's order.", "In our tests on oxides of divalent Mn or Ni, the gap in r²SCAN with a U was mostly too narrow, by up to 1.8 eV."], "caution": "Some of these results are doubtful; see the notes after them.", "structure": {"cell": {"a": 5.785, "c": 15.413}, "sites": [["Mg", "3a", 0, 0, 0], ["Mn", "3b", 0, 0, 0.5], ["Mn", "9e", 0.5, 0, 0], ["O", "6c", 0, 0, 0.2702], ["O", "18h", 0.155, 0.845, 0.6014]], "relaxed_in": "r²SCAN+U (U = 1.7 eV on Mn)", "starting_structure": "a calculated one from the Materials Project"}, "values": {"magnetic_order": "ferrimagnetic", "kind_of_order_is_decided_in_this_method": true, "net_moment_μB_per_formula_unit": 4.0, "magnetisation_T": 0.31, "site_moments_μB": {"Mn1": -4.28, "Mn2": 2.66, "O1": -0.07, "O2": -0.04}, "list_of_orders": [{"order": "the ground state's order (spins opposed in none of the Mn2–Mn2 pairs at 2.89 Å and all of the Mn1–Mn2 pairs at 3.08 Å)", "energy_meV_per_magnetic_atom": -8.7}, {"order": "spins opposed in none of the Mn2–Mn2 pairs at 2.89 Å and half of the Mn1–Mn2 pairs at 3.08 Å", "energy_meV_per_magnetic_atom": -5.3}, {"order": "parallel spins", "energy_meV_per_magnetic_atom": 0}]}, "ground_state": {"method": "r²SCAN+U", "program": "dft", "energy_above_hull_meV_per_atom": 51}, "notes_on_the_results": {"notes": ["By their coarse meshes of k-points, the list's energies can be several meV off.", "Spins are parallel out to 2.89 Å, and opposed in all of the Mn1–Mn2 pairs at 3.06 Å.", "This is the lowest state found from nine collinear starts. The list's distances and energies, per Mn, are from rougher runs with fewer k-points, on the structure relaxed from parallel spins. With the two compared states relaxed and with the full k-points, this state lies 9.7 meV per Mn below parallel spins. The list leaves out further states, from +5.7 up."]}}